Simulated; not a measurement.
{"property": "capture of carriers at a defect's level", "host": "wurtzite GaN", "formula": "GaN", "space_group": "P6_3mc", "defect": "Al on a site of Ga next to As on a site of N", "symbol": "Al_Ga–As_N", "level": "(+1/0)", "series": ["Capture at the levels of Al_Ga–As_N in wurtzite GaN", "Capture at the (+1/0) level of Al_Ga in wurtzite GaN, alone and with a neighbouring defect", "Capture at the (+1/0) level of As_N in wurtzite GaN, alone and with a neighbouring defect"], "method": "Every value is calculated by DFT, and not measured, in our plane-wave PAW DFT code. Each is under its method's name: the screened hybrid HSE06; DD-r²SCAN, which is r²SCAN with a share of 1/ε∞ = 0.184 of unscreened exact exchange; the middle-range hybrid HISS; or plain r²SCAN, whose gap is too narrow. The cell has 156 sites, on r²SCAN's lattice, with one mean-value k-point and smooth cutoffs centred on 480 eV (HSE06 and HISS) and 510 eV (DD-r²SCAN and r²SCAN). Each charge's start came from a search of many sites, shapes and spins in r²SCAN and HSE06, on an earlier build. HSE06 relaxed those starts. To find two states that a downhill path joins, one charge's structure is then given the other charge and relaxed. Each method relaxed both states at those spins, and followed each along the line through the minima, with closed shells kept unpolarised. Lower electronic states were searched for at both minima's structures, and not at the other points. The points take a looser SCF tolerance than the default, which moved a test's energy by under 0.2 meV. Where the carrier leaves its orbital on the defect, the difference of the two curves is extended as a straight line. Levels have Kumagai and Oba's correction (Phys. Rev. B 89, 195205), and count from that method's own band edges. The ions beyond the cell are added, as a second vibration that a point charge displaces, to the relaxation energies, Huang–Rhys factors, light, barriers and cross-sections. Cross-sections follow Alkauskas, Yan and Van de Walle (Phys. Rev. B 90, 075202), on each method's anharmonic curves. All take HSE06's electron–phonon coupling with the bands within 26 meV of the edge, uncorrected for the cell's charge, and a point charge's Sommerfeld factor at HSE06's harmonic mean mass. That analysis is by our own code. There is no spin–orbit coupling, dispersion term, vibrational entropy or narrowing of the gap by vibrations.", "lab_check": {"result": "This kind missed most of the marks that were set before it was compared with measurements. Only its levels passed. The figures are HSE06's, mostly for Si, Ge and GaN, and no gate oxide or silicon nitride was checked.", "levels": "Passed in HSE06 and DD-r²SCAN, and missed in the other two. 55 of 57 were found, and missed by 0.13 eV on average (10% of the gap), and by up to 0.67. DD-r²SCAN's missed by 0.13, HISS's by 0.18 and r²SCAN's by 0.28. Differences within a host missed by 0.14 eV, which is 90% of their mean size, though those over 0.2 eV had the right sign in 93% of pairs. The only three in oxides (Ga₂O₃ and ZnO) were all about 0.4 eV too shallow (34 to 71% of their depth). HSE06's gaps of GaN and AlN are 8% too narrow, and the other hybrids' 5 to 16% too wide. Oxides' gaps may be further off.", "relaxation_energies": "Missed. 20 were too large by 0.17 eV on average (53% of the measured mean), as an offset and not a factor, and the other hybrids' were larger still. In GaN about 0.07 eV of that comes from how the measured ones are defined. Changes within a host were good to 28%, and those over 0.1 eV had the right sign in 96% of pairs. Ten phonon energies were 37% too low, largely as they leave out the ions beyond the cell.", "light": "Missed. All 16 energies were too low, by 0.45 eV on average (17%; DD-r²SCAN's missed by 12% and HISS's by 11%) and by up to 1.3 in ZnO, though changes over 0.2 eV within a host all had the right sign. Ten widths in GaN were within 11% on average, but their order was unreliable.", "cross_sections": "Missed badly. 30 of 44 got a value. The 16 that release under three times their relaxation energy were off by a median factor of 10, and by up to 10⁵. The other 14 were off by a median factor of about 6,000, and by up to 10¹⁰ or more, nearly all too low, as were all 7 at attractive centres.", "barriers": "Missed. The cross-sections' own had a value for only 11, which missed by 0.02 eV on average, or as much as their size. Of the 16 classical barriers on the curves, 8 were under 0.1 eV, and the rest were 0.12 to 2.3 eV. So a high barrier or a small cross-section here doesn't show that the real capture is slow."}, "known_error": "A random sample, of 69 levels of 25 defects, was repeated in HSE06 in a cell about twice as large, at one k-point. In gaps over 2 eV the levels moved by 0.3% of the gap on average, the relaxation energies by 1.5% of their mean and the barriers by 5% of theirs. In narrower gaps those were 1.3%, 7% and 27%, the last mostly in a few cases. Cross-sections typically moved under twofold, but at worst by over 10⁵ (in Ge). By the later, fuller set of those repeats, about one in nine distances between the minima, and one in seven Huang–Rhys factors, moved by 10% or more. Searching 26 crossings in all coordinates changed their barriers by about 20% of their mean, and lowered 5 by over 0.1 eV. In a small cell, VASP's HSE06 repeated 172 sums of the two relaxation energies to 0.3% of their mean in the wider gaps, and to 0.5% in the narrower. In one more it ended in another electronic state, and was 55% higher. A barrier that rests on an extended curve is rough. Searching 61 defects again, with three times the random moves, found a lower state at 7 of their 183 stable charges (4%).", "definitions": "Q is the mass-weighted distance along the straight line from the higher charge's minimum (x = 0) to the lower's (x = 1). A charge's relaxation energy is its energy at the other's structure above its own minimum. Its phonon energy is from the cell's curvature along Q about that minimum, and its Huang–Rhys factor counts the phonons in its relaxation. A barrier on the curves is the least classical energy at which the two states meet, with the carrier at its band's edge. Tunnelling or a crossing off the line can make a real activation energy far lower, and a repulsive centre's field adds to it. Marcus's is (released − λ)²/4λ, for the mean relaxation energy λ, where the two are within twofold. A capture is inverted if it releases more than the final charge's relaxation energy. Light's energies are vertical ones, between the level and that band's edge. They're given where they lie in the gap and both charges keep the carrier on the defect, and don't show that it glows. A width is at half height, for a Gaussian. It takes one vibration along the line for all those in the cell, and so is narrower than they would give wherever soft and stiff ones both take part. A cross-section is for direct capture by many phonons alone, into one final structure, and is the coefficient over √(3kT/m), with the density-of-states mass. It leaves out capture through excited or hydrogen-like states, other vibrations, Auger capture and light, so a real one can be far larger. The carrier is taken to be in its band, though many oxides trap holes by themselves. A host's atom between the sites, with an empty site beside it, has sometimes just swung aside by about 1 Å, with its bonds whole. A small v is a vacancy.", "band_gap_eV": {"HSE06": 3.21, "DD-r²SCAN": 3.69, "HISS": 4.06, "r²SCAN": 2.36}, "level_above_valence_band_eV": {"HSE06": 0.45, "DD-r²SCAN": 0.65, "HISS": 0.68, "r²SCAN": 0.09}, "distance_between_the_minima_u½Å": {"HSE06": 1.43, "DD-r²SCAN": 1.42, "HISS": 1.5, "r²SCAN": 1.14}, "longest_move_of_an_atom_Å": {"HSE06": 0.08, "DD-r²SCAN": 0.08, "HISS": 0.1, "r²SCAN": 0.06}, "part_of_each_relaxation_energy_from_ions_beyond_the_cell_eV": 0.14, "states": [{"charge": 1, "net_spin_μB": 1, "structure_in_HSE06": "One As lies on a 4-fold site of N, with 3 Ga at 2.29 to 2.36 Å and 1 Al at 2.31 Å. One Al lies 0.49 Å from a 4-fold site of Ga, with 3 N at 1.87 Å and 1 As at 2.31 Å. Those two atoms are 2.31 Å apart.", "relaxation_is_a_rough_one_from_an_extended_curve_in": "r²SCAN", "relaxation_energy_eV": {"HSE06": 0.42, "DD-r²SCAN": 0.43, "HISS": 0.52, "r²SCAN": 0.31}, "phonon_energy_meV": {"HSE06": 35, "DD-r²SCAN": 35, "HISS": 38, "r²SCAN": 31}, "Huang_Rhys_factor": {"HSE06": 9.7, "DD-r²SCAN": 9.8, "HISS": 12.0, "r²SCAN": 6.8}}, {"charge": 0, "net_spin_μB": 0, "structure_in_HSE06": "One As lies on a 4-fold site of N, with 3 Ga at 2.26 Å and 1 Al at 2.28 Å. One Al lies 0.41 Å from a 4-fold site of Ga, with 3 N at 1.88 Å and 1 As at 2.28 Å. Those two atoms are 2.28 Å apart.", "relaxation_energy_eV": {"HSE06": 0.51, "DD-r²SCAN": 0.53, "HISS": 0.62, "r²SCAN": 0.37}, "phonon_energy_meV": {"HSE06": 40, "DD-r²SCAN": 41, "HISS": 44, "r²SCAN": 39}, "Huang_Rhys_factor": {"HSE06": 11.0, "DD-r²SCAN": 11.0, "HISS": 12.0, "r²SCAN": 7.5}}], "electron_capture": {"reaction": "Al_Ga–As_N(+1) + e⁻ → Al_Ga–As_N(0)", "centre": "attractive", "energy_released_eV": {"HSE06": 2.76, "DD-r²SCAN": 3.04, "HISS": 3.38, "r²SCAN": 2.28}, "Marcus's_barrier_eV": {"HSE06": "over 2.5", "DD-r²SCAN": "over 2.5", "HISS": "over 2.5", "r²SCAN": "over 2.5"}, "emitted_light_eV": {"HSE06": 2.25, "DD-r²SCAN": 2.52, "HISS": 2.76, "r²SCAN": 1.91}, "its_width_at_0_K_eV": {"HSE06": 0.4, "DD-r²SCAN": 0.4, "HISS": 0.44, "r²SCAN": 0.36}, "absorbed_light_that_frees_the_carrier_eV": {"HSE06": 3.18, "DD-r²SCAN": 3.48, "HISS": 3.91}, "doubts_on_the_cross_section": "In HSE06 the capture releases over three times its relaxation energy, where one vibration gives far too little, and other routes usually take over. The coupling along the line is very weak, as it is where symmetry forbids it, so other vibrations, or a band just past the edge, may carry the capture. An attractive centre often captures much faster through its hydrogen-like states.", "direct_multiphonon_cross_section_at_300_K_cm²": {"HSE06": "under 1e-24", "DD-r²SCAN": "under 1e-24", "HISS": "under 1e-24", "r²SCAN": "under 1e-24"}, "in_HSE06": {"coupling_eV_per_u½Å": 0.0008, "coupling_taken_at": "Al_Ga–As_N(0)", "Sommerfeld_factor_at_300_K": 7.4}}, "hole_capture": {"reaction": "Al_Ga–As_N(0) + h⁺ → Al_Ga–As_N(+1)", "centre": "neutral", "energy_released_eV": {"HSE06": 0.45, "DD-r²SCAN": 0.65, "HISS": 0.68, "r²SCAN": 0.09}, "barrier_rests_on_an_extended_curve_in": "HSE06, DD-r²SCAN, HISS and r²SCAN", "barrier_on_the_curves_eV": {"HSE06": 0.0, "DD-r²SCAN": 0.03, "HISS": 0.01, "r²SCAN": 0.04}, "Marcus's_barrier_eV": {"HSE06": 0.0, "DD-r²SCAN": 0.01, "HISS": 0.0, "r²SCAN": 0.05}, "emitted_light_eV": {"DD-r²SCAN": 0.21, "HISS": 0.15}, "absorbed_light_that_frees_the_carrier_eV": {"HSE06": 0.97, "DD-r²SCAN": 1.17, "HISS": 1.29, "r²SCAN": 0.46}, "doubts_on_the_cross_section": "A value over 3.2e-14 cm² passes what s-wave scattering allows at 300 K, so it only shows that the capture is very fast.", "direct_multiphonon_cross_section_at_300_K_cm²": {"HSE06": 5.3e-14, "DD-r²SCAN": 2.7e-14, "HISS": 4e-14, "r²SCAN": 6.8e-15}, "its_range_among_the_hybrids_in_decades": 0.3, "in_HSE06": {"coupling_eV_per_u½Å": 0.078, "coupling_taken_at": "Al_Ga–As_N(+1)", "Sommerfeld_factor_at_300_K": 1.0, "coefficient_at_300_K_cm³_per_s": 5.4e-07, "cross_section_cm²": {"150 K": 7.9e-14, "450 K": 4e-14}, "its_activation_energy_near_300_K_eV": -0.02}}, "agreement_between_methods": {"the_level_lies": {"in the gap's lower half": "HSE06, DD-r²SCAN, HISS and r²SCAN"}, "the_lower_barrier_on_the_curves_is": {"the hole's": "HSE06, DD-r²SCAN, HISS and r²SCAN"}, "the_electron's_capture_is": {"inverted": "HSE06, DD-r²SCAN, HISS and r²SCAN"}, "the_hole's_capture_is": {"inverted": "HSE06, DD-r²SCAN and HISS", "not inverted": "r²SCAN"}, "range_of_λ_among_the_hybrids_as_percent_of_its_mean": 20}, "atoms_in_HSE06": {"orbital_that_takes_the_carrier": "By Löwdin's projections at x = 0.5 and one k-point, which can make like atoms differ, it has 37% on As1 (mostly p), 8% on N5 (mostly p), 8% on N4 (mostly p) and 7% on Ga3 (mostly p), and 10% on the half of the atoms that is furthest from the defect.", "bonds_and_near_distances_that_change_most_Å_from_+1_to_0": ["Ga3–As1 2.363 → 2.258", "Ga2–As1 2.318 → 2.259", "Ga5–N5 1.975 → 1.924", "N4–Ga4 1.965 → 1.924", "Ga3–N7 1.897 → 1.936", "N6–Ga3 1.902 → 1.936"], "columns": "atom | place at x = 0, in Å from the defect's middle | move to x = 1, in Å | moments at x = 0 and 1, in μB | Bader charges likewise", "nearest_atoms": ["As1 | 0.01 0.01 1.16 | -0.01 -0.02 0.05 | 0.37 0.00 | -1.01 -1.31", "Al1 | -0.01 -0.01 -1.16 | 0.00 -0.01 0.07 | 0.01 0.00 | 2.45 2.44", "N1 | -1.61 -0.94 -1.40 | 0.00 0.00 0.00 | 0.01 0.00 | -1.89 -1.89", "N2 | -0.01 1.85 -1.41 | 0.00 -0.01 0.01 | 0.00 0.00 | -1.89 -1.89", "N3 | 1.60 -0.94 -1.40 | 0.00 0.00 0.00 | 0.01 0.00 | -1.89 -1.89", "Ga1 | -0.03 2.11 2.04 | 0.02 -0.02 -0.02 | 0.01 0.00 | 1.50 1.49", "Ga2 | 1.81 -1.12 2.06 | 0.00 0.06 -0.04 | 0.04 0.00 | 1.50 1.49", "Ga3 | -1.86 -1.12 2.07 | 0.03 0.06 -0.05 | 0.08 0.00 | 1.51 1.49", "N4 | 3.20 -0.02 1.28 | 0.07 0.00 0.00 | 0.09 0.00 | -1.64 -1.68", "N5 | -3.21 -0.02 1.28 | -0.07 -0.01 0.01 | 0.09 0.00 | -1.64 -1.68", "N6 | -1.63 -2.83 1.27 | -0.02 -0.01 0.01 | 0.05 0.00 | -1.66 -1.68", "N7 | -1.63 -0.95 3.95 | -0.02 0.00 0.00 | 0.03 0.00 | -1.67 -1.68", "Ga4 | 4.82 -0.94 1.93 | 0.02 0.00 0.00 | 0.01 0.00 | 1.68 1.69", "Ga5 | -4.83 -0.94 1.93 | -0.02 0.00 0.00 | 0.01 0.00 | 1.68 1.69"]}, "curves_in_HSE06": {"columns": "x | Q in u½Å | the cell's energy in eV above its own minimum, of Al_Ga–As_N(+1) | of Al_Ga–As_N(0). Brackets mark a point that the curve leaves out, as one charge's electrons are changing their state there or before it, and a dash one that wasn't obtained.", "points": ["-3.03 | -4.33 | 2.588 | 5.259", "-2.20 | -3.15 | 1.392 | 3.454", "-1.43 | -2.05 | 0.597 | 2.061", "-0.69 | -0.99 | 0.141 | 1.031", "0.00 | 0.00 | 0.000 | 0.369", "0.25 | 0.36 | 0.018 | 0.209", "0.50 | 0.71 | 0.072 | 0.094", "0.75 | 1.07 | 0.160 | 0.024", "1.00 | 1.43 | 0.280 | 0.000", "1.61 | 2.30 | (0.640) | 0.145", "2.23 | 3.19 | – | 0.608", "2.86 | 4.08 | – | 1.408", "3.51 | 5.01 | – | 2.608"]}, "host_crystal": {"primitive_cell_Å": ["3.1839 0.0000 0.0000", "-1.5920 2.7574 0.0000", "0.0000 0.0000 5.1846"], "supercell_matrix": [[3, -1, 1], [-2, -3, 2], [1, -2, -2]], "nearest_image_Å": 12.6, "means_over_directions_in_r²SCAN": {"optical_permittivity": 5.43, "static_permittivity": 9.95, "mean_longitudinal_optical_phonon_meV": 91}, "masses_of_one_band_and_valley_in_HSE06": {"electron": {"density_of_states": 0.2, "harmonic_mean": 0.2}, "hole": {"density_of_states": 1.4, "harmonic_mean": 0.51}}}, "notes_on_the_results": {"notes_with_values_in_HSE06_unless_they_name_another_method": ["In the search for starts this pair at +1 and 0 lay above its separated parts at every Fermi level, so there it isn't bound, and would last only while they can't move."]}, "run_times": ["HSE06 relaxation and search for lower electronic states in our DFT code, 3 runs (156 atoms): 21 to 28 s each on one H100.", "HSE06 in our DFT code: both charges' relaxations, the points of both curves, and the searches for lower electronic states (156 atoms): 219 s on one H100.", "HSE06 relaxation of the perfect supercell, and band edges in the primitive cell, in our DFT code (156 atoms): 19 s on one H200.", "HSE06 electron–phonon couplings with the band edges in our DFT code (156 atoms): 126 s on one H100.", "DD-r²SCAN in our DFT code: both charges' relaxations, the points of both curves, and the searches for lower electronic states (156 atoms): 213 s on one H100.", "DD-r²SCAN relaxation of the perfect supercell, and band edges in the primitive cell, in our DFT code (156 atoms): 17 s on one H200.", "HISS in our DFT code: both charges' relaxations, the points of both curves, and the searches for lower electronic states (156 atoms): 272 s on one H100.", "HISS relaxation of the perfect supercell, and band edges in the primitive cell, in our DFT code (156 atoms): 28 s on one H200.", "r²SCAN in our DFT code: both charges' relaxations, the points of both curves, and the searches for lower electronic states (156 atoms): 723 s on 32 vCPUs (Intel Xeon 6975P-C).", "r²SCAN relaxation of the perfect supercell, and band edges in the primitive cell, in our DFT code (156 atoms): 12 s on one H200."]}